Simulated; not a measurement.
{"formula": "V2O5", "space_group": "Pmmn", "property": "point defect", "of": {"defect": "V vacancy"}, "method": {"name": "r²SCAN+rVV10 supercell at one k-point, searched from several starting structures in PBEsol, corrected for its size, and set against HSE06's band edges", "program": "VASP 6.6.1, with our DFT code for the band edges and the permittivity, and pydefect 0.10.1 for the correction", "known_error": "This sort of defect wasn't checked systematically, but donors' levels deeper than 0.1 eV were 0.4 eV from measured ones on average, and anion vacancies' 0.6 eV; formation energies were 0.5 eV off for Schottky and Frenkel pairs, nearly all in halides, and a like calculation of neutral oxygen vacancies was 0.8 eV off."}, "notes": ["Charges from +3 to −5 were calculated, in a supercell of 112 atoms whose images lie 11.0 Å apart. There, at one mean-value k-point, away from Γ, VASP relaxed 70 defect structures with PBEsol, and then, with r²SCAN+rVV10, the best at each charge that the defect held. A relaxation stops, often at its first step in the second functional, once it is predicted to gain under 4 meV more in the first or 8 meV in the second, and that gain is counted. One that runs out of steps may have up to 50 meV left. The size correction (after Kumagai and Oba) uses a static permittivity of 5 to 27 by axis.", "Each charge's spin was chosen at a k-point that splits degenerate levels, and in PBEsol unless another came close there, so a higher one may be the true one. Only the nearest neighbours are listed, so longer bonds may be left out.", "The remaining notes are on the crystal's structure and ground state.", "A real form can lie above another if it is made at high pressure or temperature. DFT can also misrank two forms, as r²SCAN puts rutile above anatase, and hcp Co above bcc.", "In our tests on thirteen oxides of pentavalent V, the gap in r²SCAN was from 13% narrower than the measured one to 30% wider, and more often wider."], "caution": "Some of these results are doubtful; see the notes after them.", "values": {"stable_charges": null, "transition_levels": null, "formation_energy_with_fermi_level_at_valence_band_top_eV": null, "formation_energy_with_fermi_level_in_mid_gap_eV": null}, "structure": {"origin_choice": 2, "cell": {"a": 3.535, "b": 11.564, "c": 4.222}, "sites": [["V", "4e", 0.25, 0.1018, 0.1118], ["O", "2a", 0.25, 0.25, 1.0064], ["O", "4e", 0.25, 0.1032, 0.4852], ["O", "4e", 0.25, 0.5687, 0.9962]], "relaxed_in": "r²SCAN+rVV10", "starting_structure": "a measured one from the Crystallography Open Database"}, "ground_state": {"method": "r²SCAN+rVV10", "program": "our DFT code", "energy_above_hull_meV_per_atom": 13, "magnetic_order": "none"}, "notes_on_the_results": {"notes": ["The band edges are HSE06's, by our DFT code, 3.3 eV apart. Aligned by the mean electrostatic potential, HSE06's valence-band top lies 0.66 eV below r²SCAN+rVV10's, and its conduction-band bottom 0.59 eV above r²SCAN+rVV10's, whose gap is 2.01 eV with the supercell's settings. Unless it is said below, a deep level stays put while those edges move, so its depth changes by that edge's shift.", "The defect's levels aren't settled, since at a charge of −3 a run didn't finish or didn't settle.", "The study goes on without counting those runs of the defect, so none of the numbers below is settled. That leaves no calculated state at a charge of −3, though one there may be stable. It may lie far lower, so any formation energy below may be far too high, and any charge beyond those that were calculated is a guess. As the Fermi level rises through the gap, the defect's charge goes from +3 to +2, then 0, then −1, then −2. (+3/+2) lies 0.22 eV above the valence-band top and 3.05 eV below the conduction-band bottom. (+2/0) lies 1.10 eV above the valence-band top and 2.16 eV below the conduction-band bottom. It takes more than one electron at once (negative U), and there the charge +1 lies 0.11 eV higher. (0/−1) lies 1.31 eV above the valence-band top and 1.95 eV below the conduction-band bottom. (−1/−2) lies 2.60 eV above the valence-band top and 0.66 eV below the conduction-band bottom.", "At a charge of −2, with one unpaired electron and 91% of the atoms' spin on two O and one V, one O atom nearby moves 1.1 Å, and then has 1 O at 1.29 Å. At a charge of −1, with two unpaired electrons and 94% of the atoms' spin on two O, one O atom nearby moves 1.2 Å, and then has 1 O at 1.22 Å. At a charge of 0, with one unpaired electron and 83% of the atoms' spin on two O, one O atom nearby moves 1.8 Å, into the empty site, and then has 2 O at 1.33 to 1.41 Å. At a charge of +2, with one unpaired electron and 76% of the atoms' spin on two O, one O atom nearby moves 2.1 Å towards the site, and then has 1 O at 1.31 Å, while one other O atom moves 1.4 Å, and 4 atoms have between them formed 3 O–O bonds of 1.31 to 1.47 Å. At a charge of +3, one O atom nearby moves 2.1 Å towards the site, and then has 1 O at 1.28 Å, while one other O atom moves 1.5 Å, and 4 atoms have between them formed 3 O–O bonds of 1.28 to 1.45 Å.", "Formation energy, not settled: 5.11 eV with the Fermi level in mid-gap (3.00 eV at the valence-band top and 2.81 eV at the conduction-band bottom), under the conditions of growth that favour the defect most, with a chemical potential, counted from the element at 0 K, of −5.98 eV for V, in equilibrium with solid V₃O₇ from the Materials Project.", "At a charge of 0 the defect can capture an electron from the conduction-band bottom, which frees 1.95 eV. Its luminescence isn't settled, since with the atoms held the charge of −1 didn't stay on the defect, so these numbers are only for information. The atoms then move, by 6.9 amu^½ Å in mass-weighted distance, and give 1.61 eV to phonons, so the emission peaks at 0.33 eV. Of that relaxation, 0.11 eV is the correction for the cell's size, mostly for the ions' polarisation beyond it. The motion and its forces are only those within the cell. By the forces that set off that motion, the phonons' mean energy is 9 meV, and so the Huang–Rhys factor is 181. That makes the band 0.28 eV wide at half its height in the cold, and 0.68 eV at 300 K. The two states' parabolas cross 0.02 eV up, which is the classical barrier to capture without light. Any error in HSE06's gap passes into these energies.", "At a charge of −3 or above, the vacancy's holes can bond the anions around it in many ways. So further starting structures brought those anions together, or moved one towards the empty site. The most promising new structures, if any, were also relaxed in r²SCAN+rVV10, and count where it finds them clearly lower. A still lower one isn't ruled out. That near the valence-band top, and at so high a charge, (+3/+2) may not lie in the gap at all, given the error of the correction for the cell's size.", "The remaining notes are on the crystal's structure and ground state.", "The crystal lies 13 meV per atom above another structure of this formula, one from our own calculations in space group P4/n."]}, "run_times": {"this_property": ["Our DFT code, r²SCAN single point, 2 runs (14 atoms): 7 s (48 k-points) and 10 s (224 k-points) on 4 vCPUs.", "Our DFT code, r²SCAN single point with band energies (14 atoms, 48 k-points, bands at 97 k-points): 6 s on 16 vCPUs (AMD EPYC).", "Our DFT code, r²SCAN single point with band energies, 3 runs (14 atoms): from 6 s (48 k-points, bands at 8 k-points) to 9 s (48 k-points, bands at 31 k-points) on 4 vCPUs (Intel Xeon), summing to 23 s.", "Our DFT code, HSE06 single point with band energies (14 atoms, 64 k-points, bands at 3 k-points): 33 s on 16 vCPUs (AMD EPYC).", "Our DFT code, r²SCAN DFPT Γ-point phonons, permittivity and Born charges with their ground state (14 atoms, 100 k-points, further k-points of its own for the field's response): 23 s on 16 vCPUs (AMD EPYC).", "pydefect, finite-size charge corrections, 77 runs: 2 to 6 s each on 4 vCPUs, summing to 4.0 min.", "Its runs, timed or not, include those on the perfect crystal, and any on an element, but not those behind its hull of competing phases."]}}